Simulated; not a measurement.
{"fragment": "Pt(CH3)Cp", "formula": "PtC6H8", "abbreviations": {"Cp": "cyclopentadienyl, C5H5"}, "face": "Pt(111)", "about": "Part of a network of reactions for the thermal atomic layer deposition of Pt on itself. The slab was cut from the crystal at rev-vdW-DF2's lattice (a = 3.954 Å), and is 6.8 Å thick, with its lowest 50% of atoms held. In rev-vdW-DF2's tests of this slab with Cl, CO and an adatom, a finer k-mesh than the energies' moved an energy of adsorption by up to 0.02 eV (1.5%), a wider cell (where the site was the same) by 0.03 eV (1.7%), and more held layers by 0.04 eV (2.7%), where the percentages are of those energies' mean size.", "method": "Plane-wave PAW DFT. rev-vdW-DF2 made the structures and vibrations, from starts that learned potentials proposed, and r²SCAN+rVV10, optB88-vdW and RPBE are single points on those structures. optB88-vdW is close kin to rev-vdW-DF2, so their agreement shows little, and RPBE has no dispersion, so it binds large fragments too weakly. A star marks what is adsorbed. Each fragment is alone in its cell on a clean face, where a film that grows is crowded and rough. Energies are electronic, with no zero-point energy unless they say so. The slab is Pt76, with its lowest 38 atoms held, in a cell of 1.29 nm² by 25 Å, with a dipole correction. Its k-mesh is 2×2 shifted for structures and 3×3 shifted for energies, which are extrapolated from a Gaussian smearing of 0.2 eV. Each energy had a search for lower electronic states. rev-vdW-DF2's also tested for a magnet, and the other methods have spin only where it found one. Free molecules and solids were relaxed in rev-vdW-DF2 too, in cells and meshes of their own, and each method has one cutoff for them and the slab. Atoms count as bonded within 1.22 times the sum of their covalent radii plus 0.1 Å, and hollows of different stacking aren't told apart. Wavenumbers are with the slab held still, so by the reduced mass the stretch of a bond to one of its atoms is too low, by up to about half where that atom is much the lighter.", "search": "The learned potential PET-MAD relaxed 112 starts, which were made by docking it at random sites. It then tried 96 changes to the lowest. Another learned potential relaxed 144 more starts. DFT relaxed 3 of the proposed structures.", "known_errors": ["Against 9 binding energies of H, O and small molecules on Ru, Rh and Ir, derived from measurements, the mean absolute error was 0.33 eV (29% of the mean size) in rev-vdW-DF2, 0.49 (43%) in r²SCAN+rVV10, 0.33 (29%) in optB88-vdW and 0.29 (25%) in RPBE. In rev-vdW-DF2, all of them were too strong. RPBE's error is mostly that of NH₃ and two alkanes, which it binds too weakly or not at all. In rev-vdW-DF2, 7 differences between them of over 0.2 eV (0.61 on average) were 25% off, and 100% had the right sign. So rev-vdW-DF2 missed our pass mark (0.2 eV and 25%, with differences under 50% off and 85% right in sign). Trends between faces are barely tested. No measured case had a halogen, a precursor or a large ligand, or was on Mo or a compound.", "In all 26 whole reactions that were checked against tabulated enthalpies (of metal halides, carbonyls and RuO₄), all four methods put the way from the gaseous precursor to the film too far uphill, by a mean 1.6 to 1.9 eV a molecule (47% to 57% of the mean size). Their spread doesn't show this error, and how it's shared among the steps is unknown.", "A random 75 early fragments were searched again, about three times as hard and from another seed. In rev-vdW-DF2 that found a state over 0.1 eV lower (3% of a mean formation energy) in 6 of them, by at most 0.8 eV. The larger ones among them had had about 50 to 65 starts on PET-MAD, where later ones have 112."], "first_starts_that_became_something_else_on_PET-MAD": {"Pt(cyclo[CCHCHCHCH])(CH3)* + H*": 2, "Pt(Cp)* + CH3*": 1}, "formation_energy_eV": {"reaction": "Pt(solid) + 6 CH4(g) → Pt(CH3)(Cp)* + 8 H2(g)", "rev-vdW-DF2": 5.23, "r²SCAN+rVV10": 5.54, "optB88-vdW": 5.29, "RPBE": 7.42, "range": "2.19 eV, 37% of their mean size (0.31 eV without RPBE)", "signs": "agree"}, "in_rev-vdW-DF2": {"bonded": "Pt to 3 Pt; C to 1 Pt (×4)", "bonds_to_the_slab_Å": {"Pt1–Pt(s)": [2.52, 2.64, 2.95], "C6–Pt(s)": [2.13], "C10–Pt(s)": [2.22], "C12–Pt(s)": [2.21], "C14–Pt(s)": [2.1]}, "own_bonds_Å": {"Pt1–C2": 2.04, "Pt1–C8": 2.04, "C6–C8": 1.51, "C8–C10": 1.51, "C10–C12": 1.43, "C6–C14": 1.51, "C12–C14": 1.49}, "bader_charge_e": 0.21, "bader_charges_e": {"Pt1": 0.19, "C2": -0.12, "C6": -0.04, "C8": -0.03, "C10": -0.05, "C12": -0.06, "C14": -0.04}, "work_function_eV": {"clean": 5.95, "with_it": 4.82}, "d_band_centre_of_the_bonded_atoms_when_clean_eV": -2.18, "largest_move_of_a_slab_atom_Å": 0.25, "wavenumbers_cm-1": "52 64 94 101 109 129 155 225 259 322 396 427 536 601 633 718 736 756 758 829 855 898 911 923 952 971 994 1002 1044 1170 1174 1215 1223 1304 1333 1370 1394 2875 2904 2987 2994 3019 3037 3061 3093", "poses_and_their_eV_above_it_on_the_structures_mesh": [["Pt to 3 Pt; C to 1 Pt (×4)", 0.0], ["Pt to 3 Pt; C to 1 Pt (×2)", 0.29], ["Pt to 3 Pt; C to 1 Pt (×2)", 0.32]], "structure_Å": "Pt1 0.00 0.00 2.01; C2 -0.05 1.29 3.59; H3 0.57 0.82 4.38; H4 0.39 2.25 3.28; H5 -1.07 1.44 3.95; C6 -1.32 -2.57 2.19; H7 -0.56 -3.21 2.66; C8 -1.49 -1.18 2.76; H9 -1.37 -1.14 3.86; C10 -2.91 -0.81 2.40; H11 -3.37 0.10 2.78; C12 -3.63 -2.02 2.18; H13 -4.69 -2.16 2.41; C14 -2.70 -3.17 2.07; H15 -2.92 -4.07 2.67; Pt(s) -0.69 -2.22 0.19; Pt(s) -1.16 0.75 -0.09; Pt(s) 1.61 -0.53 -0.02; Pt(s) -3.37 -0.99 0.24; Pt(s) -2.96 -3.85 0.10"}, "notes_on_the_results": {"doubts": ["It has a ring that lies on the slab, and holds its Pt by only one carbon, so it's well on the way to splitting."]}, "run_times": ["a search for a fragment's poses with the learned potential PET-MAD (91 atoms): 765 s on 16 vCPUs (AMD EPYC).", "relaxations with a learned potential, and not DFT (91 atoms): 15 s on one shared H100.", "rev-vdW-DF2 relaxation of a slab, 4 runs (76 to 91 atoms): 85 to 865 s each on 16 vCPUs (AMD EPYC, Intel Xeon).", "rev-vdW-DF2 single point on a slab, with a search for lower electronic states, 3 runs (76 to 91 atoms): 26 to 1,482 s each on 16 vCPUs (AMD EPYC, Intel Xeon).", "r²SCAN+rVV10 single point on a slab, with a search for lower electronic states, 2 runs (76 to 91 atoms): 201 to 234 s each on 16 vCPUs (AMD EPYC).", "optB88-vdW single point on a slab, with a search for lower electronic states, 2 runs (76 to 91 atoms): 85 to 106 s each on 16 vCPUs (AMD EPYC).", "RPBE single point on a slab, with a search for lower electronic states, 2 runs (76 to 91 atoms): 88 to 94 s each on 16 vCPUs (Intel Xeon).", "rev-vdW-DF2 force constants of an adsorbate by finite differences in the DFT code, 3 runs (91 atoms): 785 to 868 s each on 16 vCPUs (AMD EPYC)."]}